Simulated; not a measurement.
{"formula": "Sr2RhAg", "space_group": "Amm2", "property": "orbital make-up of the electronic states", "method": {"name": "r²SCAN, with Löwdin's projections of the states", "program": "our DFT code", "known_error": "In our tests on 61 crystals, our DFT code and VASP agreed within 0.05 eV on a centre and 1 point on a share nine times in ten, but another choice of orbitals often changes a share by 10 to 60% of itself, and typically moves a centre by 0.1 eV, or by 0.3 for an early metal's d and 0.7 for a metal's p."}, "notes": ["Our DFT code projects the states on free atoms' orbitals, made orthogonal by Löwdin's method, and our own script averages over energy, so counts and shares are approximate.", "A shell's centre is the mean energy of the middle 80% of its filled states, over all its element's atoms, and its marks are the means around their 10% and 90% points. Its count includes its share of the bonds, so a formally empty shell has one too.", "Energies are from the Fermi level, and states are counted down to −12 eV. A shell may have gaps between its marks, so its centre is a mean and needn't be a level. Weight in a distant band can pull a mark far out, and the centre too.", "Densities of states are of both spins, and are converged to about 5%, except beside narrow peaks and in dips. Those at the Fermi level are averaged over about 0.1 eV, so beside a steep edge they take in its tail.", "The rest of the states lies in shells that aren't named, such as most elements' outer s, or in no orbital, as between the atoms. Most metals' empty p shells aren't projected on, so their neighbours' counts and shares take in part of that weight.", "The empty d shell of Sr is projected on for the shares, and not for the counts.", "The d shell of Sr is wide enough to take in part of the neighbours' states, so its weight at the Fermi level can be too high."], "structure": {"cell": {"a": 4.532, "b": 4.382, "c": 11.329}, "sites": [["Sr", "2a", 0, 0, 0], ["Sr", "2b", 0.5, 0, 0.2802], ["Rh", "2a", 0, 0, 0.7073], ["Ag", "2b", 0.5, 0, 0.5762]], "relaxed_in": "r²SCAN", "starting_structure": "a calculated one from the Alexandria database"}, "values": {"filled_shells": {"Rh 4d": {"electrons_per_atom": 9.0, "centre_eV": -1.08, "lower_mark_eV": -2.0, "upper_mark_eV": -0.5}, "Ag 4d": {"electrons_per_atom": 9.9, "centre_eV": -4.9, "lower_mark_eV": -5.0, "upper_mark_eV": -4.6}}, "states_at_the_fermi_level_per_eV_per_atom": 0.26, "mean_states_per_eV_per_atom_in_ranges_from_the_fermi_level": {"−1.5 to 0 eV": 1.67, "−0.3 to 0 eV": 0.7, "0 to 0.3 eV": 0.22, "0 to 1.5 eV": 0.47}, "shares_at_the_fermi_level_percent": {"Sr 4d": 39, "Rh 4d": 31, "Ag 4d": 3, "the rest": 28}, "states_at_the_fermi_level_per_eV_per_atom_of_its_element": {"Sr 4d": 0.2, "Rh 4d": 0.32, "Ag 4d": 0.028}}, "ground_state": {"method": "r²SCAN", "program": "our DFT code", "energy_above_hull_meV_per_atom": 48, "magnetic_order": "none"}, "notes_on_the_results": {"notes": ["Within 1.5 eV of the Fermi level the density of states, per eV and atom and averaged over about 0.1 eV, is highest (3.37) at −1.15 eV. It stays above half of that from −1.38 to −0.78 eV. Within 1.5 eV of the Fermi level it is lowest (0.17) at +0.10 eV."]}, "run_times": {"this_property": ["Our DFT code, r²SCAN single point with density of states, 2 runs (4 atoms, 648 k-points, 3,840-point k-mesh for the density of states): 39 to 45 s each on 16 vCPUs (Intel Xeon).", "Of these, the runs added for the analysis of the shells (methods run: r²SCAN) used 12 vCPU-minutes.", "Of these, the runs added for the analysis of the Fermi level (methods run: r²SCAN) used 10 vCPU-minutes.", "A calculation may also rest on runs that weren't added for it."]}}